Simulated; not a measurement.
{"formula": "Na5Cu3(PO4)4", "space_group": "P-1", "property": "relaxed structure and formation energy", "method": {"name": "r²SCAN", "program": "dft", "known_error": "On oxides and halides in our tests, it missed measured formation enthalpies by 0.07 eV per atom and volumes by 1% on average. Its competing phases and elements may have used any of our builds. Put on one zero, their energies agreed within 0.13 meV per atom in nine of ten, but about one magnetic run in fifty ended in another state."}, "notes": ["The hull is built from a list of measured and predicted phases of these elements, in the same method. Most of those were relaxed by a learned potential and then loosely by DFT, which in a few left the potential's cell as it was.", "In our tests the cohesive energies of 22 transition metals missed by 0.4 eV per atom on average, and a compound carries its elements' errors in proportion.", "The states at the Fermi level are averaged over about 0.1 eV.", "A label such as Na1 counts that element's sites, in the structure's order.", "The formation energy is relative to bcc Na, fcc Cu, black P (measured enthalpies usually start from red P or else from white P, which lies higher) and O₂ molecules.", "Our list of phases has no other structure of this formula, so none was compared.", "Without a U, r²SCAN can turn an insulating oxide or halide with moments into a metal.", "r²SCAN can give a metal moments that are too large, or that the real one lacks, and can choose the wrong order."], "caution": "Some of these results are doubtful; see the notes after them.", "structure": {"cell": {"a": 4.885, "b": 8.62, "c": 9.262, "alpha": 62.64, "beta": 91.59, "gamma": 74.99}, "sites": [["Na", "1a", 0, 0, 0], ["Na", "2i", 0.3, 0.4593, 0.2642], ["Na", "2i", 0.3327, 0.3497, 0.6414], ["Cu", "1f", 0.5, 0, 0.5], ["Cu", "2i", 0.1536, 0.7558, 0.8003], ["P", "2i", 0.069, 0.8184, 0.4339], ["P", "2i", 0.2809, 0.3145, 0.971], ["O", "2i", 0.0296, 0.7006, 0.0118], ["O", "2i", 0.0281, 0.9882, 0.2657], ["O", "2i", 0.2207, 0.197, 0.5048], ["O", "2i", 0.2077, 0.6455, 0.4226], ["O", "2i", 0.2414, 0.5131, 0.8254], ["O", "2i", 0.2547, 0.8343, 0.5653], ["O", "2i", 0.4513, 0.1872, 0.9142], ["O", "2i", 0.4158, 0.2816, 0.139]], "relaxed_in": "r²SCAN", "before_relaxation": {"source": "a calculated one from the Materials Project", "space_group": "P-1", "cell": {"a": 5.153, "b": 8.502, "c": 9.193, "alpha": 63.87, "beta": 89.51, "gamma": 73.86}, "sites": [["Na", "1a", 0, 0, 0], ["Na", "2i", 0.2877, 0.4636, 0.2557], ["Na", "2i", 0.3355, 0.3525, 0.6356], ["Cu", "1f", 0.5, 0, 0.5], ["Cu", "2i", 0.1519, 0.7503, 0.7927], ["P", "2i", 0.0707, 0.8166, 0.4312], ["P", "2i", 0.2778, 0.3058, 0.9766], ["O", "2i", 0.0283, 0.6949, 0.0041], ["O", "2i", 0.0276, 0.9899, 0.266], ["O", "2i", 0.2024, 0.201, 0.4972], ["O", "2i", 0.203, 0.6442, 0.4091], ["O", "2i", 0.2615, 0.4995, 0.8249], ["O", "2i", 0.2628, 0.8257, 0.5616], ["O", "2i", 0.4129, 0.1743, 0.9071], ["O", "2i", 0.4177, 0.2728, 0.1369]]}}, "values": {"formation_energy_eV_per_atom": -2.023, "energy_above_hull_meV_per_atom": 22, "cohesive_energy_eV_per_atom": 4.74, "band_gap_eV": 0.0, "states_at_fermi_level_per_eV_per_atom": 0.07, "unenhanced_sommerfeld_coefficient_mJ_per_K2_per_mol_of_atoms": 0.17, "density_g_per_cm3": 3.45, "volume_Å3_per_atom": 11.77, "magnetic_order": "ferrimagnetic", "kind_of_order_is_decided_in_this_method": false, "net_moment_μB_per_formula_unit": 2.0, "dimensions_of_bonding": 3, "is_polar": false, "nearest_neighbours_Å": {"P–O": 1.5, "Cu–O": 1.9, "Na–O": 2.22}, "neighbours": {"Na1": "8 O (6 at 2.41 to 2.62 and 2 at 2.98 Å)", "Na2": "7 O at 2.29 to 2.67 Å", "Na3": "6 O (4 at 2.22 to 2.34 and 2 at 2.65 to 2.67 Å)", "Cu1": "4 O (2 at 1.90 and 2 at 1.99 Å) [CuO₄ square, angles 85 to 95°]", "Cu2": "5 O at 1.92 to 2.08 Å [CuO₅ square pyramid]", "P1 and P2": "4 O at 1.50 to 1.58 Å", "O1 and O3": "1 P at 1.55 to 1.56 Å, 1 Cu at 1.90 to 1.95 Å (P–O–Cu 118 to 123°) and 2 Na at 2.34 to 2.50 Å", "O2 and O8": "1 P at 1.53 to 1.54 Å, 1 Cu at 1.94 to 2.06 Å and 1 Na at 2.29 to 2.41 Å", "O4": "1 P at 1.52 Å and 4 Na at 2.31 to 2.67 Å", "O5": "1 P at 1.57 Å, 1 Cu at 1.92 Å (P–O–Cu 136°) and 3 Na (1 at 2.44, 1 at 2.65 and 1 at 2.67 Å)", "O6": "1 P at 1.58 Å, 2 Cu at 1.99 and 2.08 Å and 1 Na at 2.63 Å", "O7": "1 P at 1.50 Å and 3 Na (1 at 2.22, 1 at 2.62 and 1 at 2.98 Å)"}, "shortest_distances_of_other_pairs_Å": {"Na–P": 2.95, "Na–Cu": 3.08, "Na–Na": 3.08, "Cu–Cu": 3.43}, "lowest_mixture_of_other_formulas": [{"formula": "NaCuPO4", "space_group": "P2_1/c", "share_of_atoms": 0.75, "formation_energy_eV_per_atom": -1.976, "structure_is_from": "the Materials Project"}, {"formula": "Na4P2O7", "space_group": "P2_12_12_1", "share_of_atoms": 0.232, "formation_energy_eV_per_atom": -2.422, "structure_is_from": "the Materials Project"}, {"formula": "O2", "space_group": "C2/m", "share_of_atoms": 0.018, "formation_energy_eV_per_atom": -0.028, "structure_is_from": "the Materials Project"}], "energy_above_that_mixture_meV_per_atom": 22}, "notes_on_the_results": {"notes": ["DFT reaches this structure both by itself and after a learned potential has taken the relaxation's first steps. No distortion of lower symmetry was looked for, except any that an order of spins or orbitals brings, so the crystal may be unstable against one.", "Through its 8 O, Na1 shares edges with 2 Na, 2 Cu and 2 P, and corners with 6 Na and 4 P. Through its 7 O, Na2 shares a face with 1 Cu, edges with 3 Na, 1 Cu and 1 P, and corners with 3 Na, 2 Cu and 5 P. Through its 6 O, Na3 shares edges with 5 Na and 2 P, and corners with 4 Na (Na–O–Na 101 to 153°), 2 Cu and 2 P. Through its 4 O, Cu1 shares edges with 2 Na, and corners with 2 Na, 2 Cu (Cu–O–Cu 115°) and 4 P. Through its 5 O, Cu2 shares a face with 1 Na, an edge with 1 Na, and corners with 3 Na, 1 Cu (Cu–O–Cu 115°) and 5 P. Through its 4 O, P1 shares an edge with 1 Na, and corners with 6 Na and 4 Cu. Through its 4 O, P2 shares edges with 3 Na, and corners with 3 Na and 3 Cu.", "The magnetic order is undecided, since the lowest states are too close to rank with confidence.", "Its Fermi level lies about 0.4 eV below a gap of about 0.7 eV, with 1 hole between them for every 28 atoms."]}, "run_times": {"relaxation_and_ground_state": ["The learned potential PET-MAD, first guess at the structure, which DFT may not use (28 atoms): 19 s on 4 vCPUs (Intel Xeon).", "r²SCAN single point, 26 runs: from 16 s (28 atoms, 36 k-points, spin-polarised) to 4.7 min (56 atoms, 168 k-points, spin-polarised) on 16 vCPUs (Intel Xeon), summing to 27 min.", "r²SCAN relaxation, 6 runs: from 40 s (28 atoms, 54 k-points, spin-polarised, 2 steps) to 3.7 min (56 atoms, 80 k-points, spin-polarised, 5 steps) on 16 vCPUs (Intel Xeon), summing to 10 min.", "r²SCAN single point with band energies, 2 runs (28 atoms, 336 k-points, spin-polarised): 2.4 min (bands at 76 k-points) and 3.1 min (bands at 370 k-points) on 16 vCPUs (Intel Xeon).", "Together these used 11 vCPU-hours."]}}